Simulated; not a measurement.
{"formula": "Mn3Fe2V(PO4)6", "space_group": "P1", "property": "effective masses", "method": {"name": "r²SCAN+U without spin–orbit coupling or phonons, as the bare bands' conductivity masses, averaged over each edge's carriers at 300 K", "program": "The DFT code and BoltzTraP2 26.3.1"}, "notes": ["A carrier's mass is the harmonic mean over directions.", "The distance to the next band is the least at one k-point, among the states within 0.1 eV of the edge.", "A density-of-states mass is that of one band with both spins which would hold as many carriers.", "The moments are held in their order, which a real crystal may have lost at 300 K. Another order, even of nearly the same energy, can halve or double a heavy mass.", "Values are capped at 50 mₑ. A heavier mass is only rough, and the interpolation's noise can make it far too light.", "These masses can depend strongly on the U, and with the same U two codes differed by a quarter in one of our tests. Real carriers in such a crystal may hop as small polarons, which are left out.", "Coordinates of k are in the reciprocal axes of the conventional cell.", "The remaining notes are on the crystal's structure and ground state.", "In our tests on oxides, the gap in r²SCAN with a U missed measured ones by 0.5 eV on average, and was about as often too wide as too narrow.", "r²SCAN+U can choose the wrong magnetic order, or give one to a crystal that really has none.", "With a U, an order of the d orbitals can distort a crystal far more than it really does."], "caution": "Some of these results are doubtful; see the notes after them.", "structure": {"cell": {"a": 8.234, "b": 8.437, "c": 8.532, "alpha": 60.41, "beta": 61.29, "gamma": 89.98}, "sites": [["Mn", "1a", 0, 0, 0], ["Mn", "1a", 0.1443, 0.7119, 0.577], ["Mn", "1a", 0.5019, 0.5026, 0.992], ["Fe", "1a", 0.07, 0.3578, 0.2836], ["Fe", "1a", 0.5725, 0.8572, 0.2841], ["V", "1a", 0.6417, 0.2176, 0.57], ["P", "1a", 0.3064, 0.3906, 0.5068], ["P", "1a", 0.3195, 0.8162, 0.7887], ["P", "1a", 0.3341, 0.1141, 0.0629], ["P", "1a", 0.8235, 0.3129, 0.0801], ["P", "1a", 0.8237, 0.8981, 0.7845], ["P", "1a", 0.8257, 0.6145, 0.4844], ["O", "1a", 0.0054, 0.4682, 0.8784], ["O", "1a", 0.0088, 0.8682, 0.6528], ["O", "1a", 0.0135, 0.6698, 0.4633], ["O", "1a", 0.1331, 0.8548, 0.9078], ["O", "1a", 0.1363, 0.2327, 0.733], ["O", "1a", 0.1413, 0.0365, 0.1016], ["O", "1a", 0.2707, 0.401, 0.3433], ["O", "1a", 0.3047, 0.6212, 0.9662], ["O", "1a", 0.3089, 0.2797, 0.0953], ["O", "1a", 0.3341, 0.5872, 0.4774], ["O", "1a", 0.3389, 0.8045, 0.6057], ["O", "1a", 0.3736, 0.96, 0.222], ["O", "1a", 0.5016, 0.3526, 0.4654], ["O", "1a", 0.5021, 0.9747, 0.6758], ["O", "1a", 0.5073, 0.1894, 0.8343], ["O", "1a", 0.6341, 0.3459, 0.103], ["O", "1a", 0.6397, 0.7355, 0.9145], ["O", "1a", 0.642, 0.5691, 0.6854], ["O", "1a", 0.8103, 0.1145, 0.1073], ["O", "1a", 0.8143, 0.7779, 0.2942], ["O", "1a", 0.8137, 0.9221, 0.9586], ["O", "1a", 0.8282, 0.0949, 0.617], ["O", "1a", 0.8304, 0.2831, 0.2725], ["O", "1a", 0.8357, 0.4454, 0.4556]], "relaxed_in": "r²SCAN+U (U = 1.7 eV on Mn, 2.5 eV on Fe and 1 eV on V)", "starting_structure": "a calculated one from the Materials Project"}, "values": {"electron_mass_mₑ": 1.4, "electron_masses_by_direction_mₑ": {"at 3° from [1−10]": 0.9, "at 5° from [110]": 1.1, "at 2° from the normal to the ab plane": 31}, "electron_density_of_states_mass_mₑ": 1.7, "effective_density_of_conduction_states_at_300_K_per_cm3": 5.4e+19, "conduction_bottom_at": "zone-boundary point k = (0, 0, 0.5)", "distance_to_the_next_conduction_band_of_its_spin_eV": 0.12, "distance_to_the_conduction_bottom_of_the_other_spin_eV": 1.29, "hole_mass_mₑ": "over 50", "hole_masses_by_direction_mₑ": {"at 14° from [11−1]": "over 50", "at 12° from [1−10]": "over 50", "at 17° from c": "over 50"}, "hole_density_of_states_mass_mₑ": 16, "effective_density_of_valence_states_at_300_K_per_cm3": 1.6e+21, "valence_top_at": "Γ", "distance_to_the_next_valence_band_of_its_spin_eV": 0.04, "distance_to_the_valence_top_of_the_other_spin_eV": 0.28}, "ground_state": {"method": "r²SCAN+U", "program": "dft", "energy_above_hull_meV_per_atom": 68, "magnetic_order": "ferromagnetic", "kind_of_order_is_decided_in_this_method": false}, "notes_on_the_results": {"notes": ["Holes, whose edge lies at Γ: 190 mₑ at 14° from [11−1], 270 at 12° from [1−10] and 820 at 17° from c, with a harmonic mean of 300. Their density-of-states mass, that of one band with both spins which would hold as many carriers as all their valleys do, is 15.9 mₑ. At the edge's own wavevector, the next band of its spin lies 0.09 eV lower. Among the states within 0.1 eV of the edge, that vertical distance falls to about 0.04 eV. The other spin's edge lies about 0.28 eV lower.", "The gap of these bands, 0.59 eV, is well under HSE06's, 1.25, but HSE06 can overstate the gaps of such compounds, so either may be the nearer.", "The real crystal may be a metal, without these band edges.", "The remaining notes are on the crystal's structure and ground state.", "The crystal's relaxation began in space group R3 with 36 atoms in the primitive cell, and didn't keep that symmetry.", "The magnetic order is undecided, since the lowest states are too close to rank with confidence.", "The gap depends on the order: in r²SCAN+U and on the same k-points, another state, with opposed spins and no net moment, has a gap that is 0.17 eV wider."], "on_the_method": {"known_error": "We have no test on magnets or on bands as narrow as its holes', whose masses depend strongly on the functional and the U, and whose real carriers often hop as small polarons."}}, "run_times": {"this_property": ["r²SCAN+U single point with band energies, 8 runs (36 atoms, 180 k-points, spin-polarised): from 2.8 min (bands at 63 k-points) to 6.0 min (bands at 268 k-points) on 16 vCPUs (AMD EPYC), summing to 39 min.", "BoltzTraP2, band interpolation and Boltzmann transport (36 atoms, 8 bands, 592 irreducible k-points): 5 s on 4 vCPUs (AMD EPYC).", "Together these used 10 vCPU-hours."]}}